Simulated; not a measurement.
{"formula": "Na3PaO4", "space_group": "Fmmm", "property": "band gap under pressure", "method": {"name": "r²SCAN, from cells of slightly less and more volume with the shape and atoms relaxed, at 0 K", "program": "dft", "known_error": "In our tests of r²SCAN on nine mostly stiff crystals without moments, the gap's dE/d ln V was on average 1.0 eV from the measured one and its dE/dP 7 meV per GPa, though a soft crystal's error per GPa can be many times that."}, "notes": ["The slopes leave out spin–orbit coupling, which can change them.", "The remaining notes are on the crystal's structure and ground state.", "Few compounds of Pa have been made, so a missing competing phase is likelier than usual.", "Where empty 5f levels set the gap, that in r²SCAN can be far narrower than a hybrid functional's, and we haven't tested it against measurement.", "With spin–orbit coupling a gap in r²SCAN is usually too narrow, so it needn't be nearer the real one than the gap without."], "caution": "Some of these results are doubtful; see the notes after them.", "structure": {"cell": {"a": 6.709, "b": 9.566, "c": 13.48}, "sites": [["Na", "8e", 0.25, 0.25, 0], ["Na", "8f", 0.25, 0.25, 0.25], ["Na", "8i", 0, 0, 0.1151], ["Pa", "8i", 0, 0, 0.3674], ["O", "8d", 0.25, 0, 0.25], ["O", "8g", 0.2831, 0, 0], ["O", "16m", 0, 0.2128, 0.3726]], "relaxed_in": "r²SCAN", "starting_structure": "a guess, made by putting other elements into another crystal's structure, and relaxing or resizing it with learned potentials"}, "values": {"gap_slope_with_pressure_meV_per_GPa": -0.2, "gap_slope_with_log_volume_eV": 0.01, "least_direct_gap_slope_with_log_volume_eV": 0.28, "hydrostatic_bulk_modulus_GPa": 66.7}, "ground_state": {"method": "r²SCAN", "program": "dft", "energy_above_hull_meV_per_atom": 0, "band_gap_eV": 3.38, "band_gap_with_spin_orbit_eV": 3.18, "magnetic_order": "none"}, "notes_on_the_results": {"notes": ["With 2% less and more volume (steps of 0.02 in ln V), and the shape and atoms relaxed, the pressure changes by +1.42 and −1.25 GPa, which is a bulk modulus of 66.7 GPa. Each 1% of volume changes a by 0.19%, b by 0.65% and c by 0.16%.", "The r²SCAN gap changes by 0 meV when squeezed and by 0 meV when stretched, so dE/d ln V is 0.01 eV and dE/dP is −0.2 meV per GPa.", "The least direct gap changes by −6 meV when squeezed and by +6 meV when stretched, so its dE/d ln V is 0.28 eV and its dE/dP is −4.3 meV per GPa.", "A slope of under 1 eV in the volume is within the method's error, so even its sign is unsure."]}, "run_times": {"this_property": ["r²SCAN relaxation in a fixed cell, 6 runs (16 atoms, 189 k-points): from 9 s (1 step) to 27 s (6 steps) on 16 vCPUs (Intel Xeon), summing to 1.7 min.", "r²SCAN single point with band energies, 3 runs (16 atoms, bands at 53 k-points): from 14 s (45 k-points) to 32 s (48 k-points) on 4 vCPUs (Intel Xeon), summing to 60 s.", "Together these used 31 vCPU-minutes."]}}